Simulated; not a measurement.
{"property": "adsorption energy beyond DFT", "adsorbate": "TiCl4", "adsorbate_name": "titanium tetrachloride", "adsorbate_formula": "Cl4Ti", "surface": "graphite(0001)", "series": ["Adsorption of the compounds MCl4 on graphite(0001), changing the central atom M", "Adsorption of TiCl4 on layered materials, changing the material"], "definition": "The energy of the slab with one adsorbate, less those of the relaxed clean slab and the free adsorbate, so that a negative one means binding. It has no zero-point, thermal or spin–orbit term.", "slab": "The slab was cut from the bulk crystal, with 3 sheets. The lowest 2 are held. Its cell has 150 C, and one adsorbate on one side, which is 0.77 per nm².", "structures": "A value beyond DFT is from single points on r²SCAN+rVV10's lattice and structures, and not at its own minimum. The structure with the adsorbate is the lowest found in which it stays whole, from poses that learned potentials proposed. No atom of it is within bonding distance of the surface, and it has no ordinary hydrogen bond.", "methods": {"RPA": "Exact exchange and the RPA's correlation on PBEsol's orbitals, with PAW, cutoffs of 570 eV for the orbitals and 200 eV for the response, and the DFT code's own corrections for that cutoff and for the mesh. It takes the whole slab, without spin, in a cell 26 Å high, with a shifted 2×2 mesh, and the free adsorbate in a box. The slab has Fermi–Dirac smearing of 0.1 eV.", "the functionals": "Plane-wave PAW DFT, with a dipole correction and Gaussian smearing of 0.2 eV, extrapolated to none. r²SCAN+rVV10 relaxed the slabs at a cutoff of 570 eV with a shifted 3×3 mesh. rev-vdW-DF2 and RPBE-D3 are self-consistent single points on those structures, at 510 eV. D3 is the dftd3 library's, with zero damping for RPBE. The free adsorbate is in a box, at Γ with 0.01 eV of smearing. The DFT code's cutoffs are the middle of a smooth edge, and its single points have its search for lower electronic states. The slab's runs have no spin, and that with the adsorbate was tested for a magnetic state."}, "known_errors": {"beyond DFT": "This sort of face and adsorbate is unchecked against measurements. Against 7 measured energies of small molecules on graphite, RPA erred by 0.07 eV (24%) on average, nearly all by binding too weakly, which met our marks; r²SCAN+rVV10 erred by 0.01 eV (4%) in the same cases. In tests of convergence alone, a finer mesh or a higher response cutoff moved the RPA by 0.01 eV (1%) on average.", "the functionals": "Against 9 measured energies of hydrocarbons, N₂ and CO on graphite or graphene, r²SCAN+rVV10 passed our check. It missed them by 0.01 eV on average (3% of their mean), and changes between like cases by 0.02 eV (7%). The other methods' errors in the energies were 6% in rev-vdW-DF2 and 6% in RPBE-D3. None of those adsorbates had Cl or Ti, so this case counts as unchecked. In 76 adsorptions of molecules on silicon and, less often, its oxide and nitride, mostly weak ones, the mean differences from our values corrected to CCSD(T) were 8% (0.05 eV) for r²SCAN+rVV10, 10% for rev-vdW-DF2, 12% for ωB97M-V, 15% for RPBE-D3 and 17% for HSE06-D3. In 70 random cases, two searches that were at least as thorough as this one differed by over 0.05 eV in five (by up to 1.2 eV, or about 50%), and in a sixth only one of them found a minimum with the molecule whole. So a lower structure is missed in a few per cent or more. In 25 cases, 1.3 to 2 times the area moved the energy by 0.02 eV on average (1%), and 0.19 at most. In 27 cases on nine crystalline faces, a slab half as thick again moved it by 0.01 eV on average (1%) and 0.08 at most, but on rutile TiO₂(110) the thickness moved it by up to 0.3 eV (12%)."}, "adsorption_energy_eV": {"RPA": -0.46, "r²SCAN+rVV10": -0.46, "rev-vdW-DF2": -0.43, "RPBE-D3": -0.46}, "agreement": "All the methods agree on the sign.", "structure": {"about": "In Å, from the slab's nearest atom, with z along the outward normal.", "cell_ang": [[12.274, 0.0, 0.0], [-6.137, 10.629, 0.0], [0.0, 0.0, 28.0]], "adsorbate": ["Ti 0.03 2.79 4.06", "Cl 0.05 0.73 3.35", "Cl 0.03 2.79 6.23", "Cl -1.76 3.81 3.35", "Cl 1.81 3.84 3.35"], "nearest_atoms_of_the_slab": ["C 0.00 0.00 0.00", "C 2.46 4.25 0.00", "C -2.45 4.25 0.00", "C 1.23 0.71 0.00", "C -2.45 2.83 0.00", "C 2.46 2.83 0.00", "C 1.23 4.96 0.00", "C -1.23 4.96 0.00", "C -1.23 0.71 0.00", "C -1.23 2.12 0.00", "C 1.23 2.12 0.00", "C 0.00 4.25 0.00"]}, "run_times": ["the RPA on PBEsol's orbitals, in the DFT code (155 atoms): 1,478 s on one H100.", "the RPA on PBEsol's orbitals, in the DFT code (150 atoms): 349 s on one H200.", "the RPA on PBEsol's orbitals, for the free adsorbate, in the DFT code (5 atoms): 21 s on one H200."]}